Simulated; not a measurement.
{"formula": "Sr2GeO4", "space_group": "P2_1/c", "property": "point defect", "of": {"defect": "Cl on O's site", "site": ["O", "4e", 0.1437, 0.1693, 0.1379]}, "method": {"name": "DD-RSH-CAM supercell at one k-point, with the atoms relaxed from where r²SCAN left them after a search in PBEsol, and corrected for its size, with r²SCAN's changes of energy in a larger supercell of 252 atoms", "program": "VASP 6.6.1, with our DFT code for the band gap and the permittivities, and pydefect 0.10.1 for the correction", "known_error": "Seventeen donors' levels were 0.19 eV from measured ones on average, but the six deeper than 0.1 eV were 0.4 off and the worst 1.7; those tests had no larger supercell and no relaxation in the hybrid."}, "notes": ["Only the nearest neighbours are listed, so longer bonds may be left out. An element's sites are numbered in the order in which the structure lists them.", "In our tests on nine oxides of Zn, Cd or main-group metals, DD-RSH-CAM's gap was always wider than the measured one, by 0.7 eV on average. So this gap may be too wide, and levels may lie nearer one edge or both than is given.", "The remaining notes are on the crystal's structure and ground state.", "The gap in r²SCAN is typically 20 to 30% too narrow, by our tests."], "caution": "Some of these results are doubtful; see the notes after them.", "values": {"host_band_gap_eV": 7.5, "stable_charges": [1, -1], "transition_levels": [{"charges": "+1/-1", "above_valence_band_eV": 5.92, "below_conduction_band_eV": 1.57}]}, "structure": {"cell": {"a": 5.843, "b": 7.218, "c": 11.095, "beta": 116.92}, "sites": [["Sr", "4e", 0.0193, 0.0028, 0.3002], ["Sr", "4e", 0.2994, 0.6535, 0.571], ["Ge", "4e", 0.347, 0.217, 0.5821], ["O", "4e", 0.1437, 0.1693, 0.1379], ["O", "4e", 0.2653, 0.1709, 0.9253], ["O", "4e", 0.2754, 0.5176, 0.061], ["O", "4e", 0.3268, 0.7472, 0.3081]], "relaxed_in": "r²SCAN", "starting_structure": "a calculated one from the Materials Project"}, "ground_state": {"method": "r²SCAN", "program": "our DFT code", "energy_above_hull_meV_per_atom": 0, "magnetic_order": "none"}, "notes_on_the_results": {"notes": ["Charges from +1 to −1 were calculated, in a supercell of 112 atoms whose images lie 12.3 Å apart. There, at one mean-value k-point, away from Γ, VASP relaxed 38 defect structures with PBEsol, and then, with r²SCAN, the best at each charge that the defect held. A relaxation stops, often at its first step in the second functional, once it is predicted to gain under 4 meV more in the first or 8 meV in the second, and that gain is counted. One that runs out of steps may have up to 50 meV left. The size correction (after Kumagai and Oba) uses a static permittivity of 11.3 to 13.6 by axis. Each of three sites of O had its own search through the charges. The numbers here are for the site O1, on which the defect costs least in r²SCAN, to within 0.05 eV, at a charge of 0. Of the four sites that O has, only three were calculated.", "VASP then relaxed the perfect cell and four of the defect's structures in DD-RSH-CAM, on the same lattice. The perfect cell's atoms moved by up to 0.05 Å, which gained 1.19 eV, and the defect's structures were given the same moves beforehand. The valence-band top is the perfect cell's highest level, moved by r²SCAN's step from its k-point to the true top. The gap of 7.50 eV is DD-RSH-CAM's by our DFT code on r²SCAN's structure, plus the 0.07 eV by which relaxing widened it at the cell's k-point. DD-RSH-CAM's share of exact exchange falls from 100% at short range to 31% at long range, which is the inverse of the crystal's electronic permittivity, and is half way between at 0.3 Å.", "With r²SCAN, VASP also relaxed the states that are stable or nearly so in a larger supercell, of 252 atoms whose images lie 15.6 Å apart, and corrected them likewise. That changed their energies by +0.04 eV at +1, 0.00 eV at 0 and +0.10 eV at −1. DD-RSH-CAM wasn't run in that cell, and its energies at those charges are given the same changes.", "As the Fermi level rises through the gap, the defect's charge goes from +1 to −1. (+1/−1) lies 5.92 eV above the valence-band top and 1.57 eV below the conduction-band bottom. It takes more than one electron at once (negative U), and there the charge 0 lies 0.38 eV higher.", "Counting from the valence-band top, the study from r²SCAN's energies, in HSE06's gap of 5.5 eV, has (+1/0) at 4.02 eV; (0/−1) unsettled at 4.69 eV. That puts (+1/0) 1.50 eV below HSE06's conduction-band bottom. That study's energy at a charge of 0 isn't plain r²SCAN's, whose self-interaction tends to spread a carrier. The trapped electron's energy is taken from its orbital, as calculated in the same structure without that carrier. Not all of that study's levels are settled.", "At a charge of +1, it has 4 Sr at 2.78 to 2.89 Å, 1 Ge at 2.78 Å and 5 O at 3.00 to 3.24 Å, where O had 1 Ge at 1.74 Å, 4 Sr at 2.54 to 2.81 Å and 5 O at 2.72 to 3.20 Å, and one Ge atom has moved 1.0 Å away from the defect's site. At a charge of −1, it has 4 Sr at 2.63 to 3.07 Å, 1 Ge at 2.69 Å and 2 O at 3.00 to 3.18 Å, where O had 1 Ge at 1.74 Å, 4 Sr at 2.54 to 2.81 Å and 2 O at 2.72 to 3.20 Å, and lies 0.5 Å off the site, and one O atom has moved 1.4 Å away from the defect's site.", "The defect's own relaxation in DD-RSH-CAM gained 0.10 eV at +1, 0.10 eV at 0 and 0.08 eV at −1. With self-interaction taken out, the study in r²SCAN traps an electron 1.50 eV from the conduction-band bottom, at a charge of 0. Methods can differ by half an eV or more on such a carrier, even on one structure.", "The following capture's numbers are only for information, and aren't settled, since one of its two states isn't counted as stable. At a charge of −1 the defect can capture a hole from the valence-band top, which frees 5.54 eV. The atoms then move, by 13.5 amu^½ Å in mass-weighted distance, and give 2.14 eV to phonons, so the emission peaks at 3.40 eV. Of that relaxation, 0.36 eV is the correction for the cell's size, mostly for the ions' polarisation beyond it. The motion and its forces are only those within the cell. By the forces that set off that motion, the phonons' mean energy is 46 meV, and so the Huang–Rhys factor is 47. That makes the band 0.74 eV wide at half its height in the cold, and 0.88 eV at 300 K. The two states' parabolas cross 1.3 eV up, which is the classical barrier to capture without light. Any error in DD-RSH-CAM's gap passes into these energies. This capture is at the level (0/−1), 5.54 eV above the valence-band top and 1.96 eV below the conduction-band bottom. That isn't among the levels above, since the state at a charge of 0 misses being stable by 0.38 eV where it comes nearest. In that state, with one unpaired electron and 62% of the atoms' spin on one Ge and one O, it has 4 Sr at 2.73 to 2.89 Å, 1 Ge at 2.76 Å and 5 O at 2.95 to 3.19 Å, where O had 1 Ge at 1.74 Å, 4 Sr at 2.54 to 2.81 Å and 5 O at 2.72 to 3.20 Å, and one Ge atom has moved 0.9 Å away from the defect's site.", "The levels on the other sites are only for information, and are from r²SCAN's energies in the first supercell, counted from HSE06's valence-band top. On O4 it costs 0.83 eV more in mid-gap, and has (+1/−1) at 3.99 eV. On O3 it costs 0.88 eV more in mid-gap, and has (+1/−1) at 4.09 eV.", "Another form of this crystal is 1 meV per atom lower, so this one may be unstable to a distortion that this supercell can't hold."]}, "run_times": {"this_property": ["Our DFT code, r²SCAN DFPT permittivity and Born charges with their ground state (28 atoms, 24 k-points, further k-points of its own for the field's response): 21 s on 16 vCPUs (AMD EPYC).", "Our DFT code, RPA@r²SCAN dielectric matrix at one q-point with its ground state (28 atoms, 2 k-points, 1,741 empty bands, 150 eV screening cutoff): 74 s on 16 vCPUs (Intel Xeon).", "Our DFT code, DD-RSH-CAM single point (28 atoms, 18 k-points): 2.3 min on 16 vCPUs (AMD EPYC).", "Our DFT code, DD-RSH-CAM's screened stand-in single point with band energies (28 atoms, 18 k-points, bands at 7 k-points): 4.9 min on 16 vCPUs (AMD EPYC).", "Our DFT code, r²SCAN single point (28 atoms, 24 k-points): 16 s on 4 vCPUs (AMD EPYC).", "Our DFT code, HSE06 single point with band energies (28 atoms, 18 k-points, bands at 7 k-points): 3.9 min on 16 vCPUs (AMD EPYC).", "Our DFT code, r²SCAN single point with band energies (28 atoms, 48 k-points, bands at 4 k-points): 10 s on 16 vCPUs (AMD EPYC).", "Our DFT code, r²SCAN DFPT Γ-point phonons, permittivity and Born charges with their ground state (28 atoms, 24 k-points, further k-points of its own for the field's response): 3.1 min on 4 vCPUs (Intel Xeon 6975P-C).", "pydefect, finite-size charge corrections, 46 runs: 2 to 4 s each on 4 vCPUs, summing to 2.0 min.", "Its runs, timed or not, include those on the perfect crystal, and the semilocal search for the defect's structures."]}}